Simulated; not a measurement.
{"formula": "K2Mn(SO4)2·2H2O", "space_group": "P-1", "property": "surface energy and band edges", "of": {"face": "(1 0 0)", "termination": "O, with O at 0.29 Å and O at 0.43 Å beneath it as cut"}, "method": {"name": "r²SCAN+U (U = 1.7 eV on Mn) on a slab", "program": "dft"}, "notes": ["The cut breaks 10.7 K–O (2.77 to 2.93 Å) and 2.7 Mn–O (2.22 Å) bonds per nm², besides 5.4 H···O (1.70 to 1.71 Å) hydrogen bonds, for the two new faces together.", "With a U, the d or f electrons at a face may have several states, and no other was sought.", "The slab is bare and stoichiometric. A learned potential (PET-OMat) chose its cut and starting positions, from which r²SCAN+U relaxed it.", "The remaining notes are on the crystal's structure and ground state.", "In our tests on oxides of divalent Mn or Ni, the gap in r²SCAN with a U was mostly too narrow, by up to 1.8 eV.", "r²SCAN+U can choose the wrong magnetic order, or give one to a crystal that really has none."], "caution": "Some of these results are doubtful; see the notes after them.", "values": {"surface_energy_J_per_m2": null, "ionisation_energy_eV": null, "electron_affinity_eV": null}, "structure": {"cell": {"a": 6.543, "b": 7.312, "c": 10.693, "alpha": 72.76, "beta": 74.07, "gamma": 69.93}, "sites": [["K", "2i", 0.2102, 0.249, 0.0994], ["K", "2i", 0.2635, 0.733, 0.43], ["Mn", "2i", 0.2465, 0.0321, 0.7496], ["H", "2i", 0.1616, 0.4315, 0.7173], ["H", "2i", 0.2638, 0.6563, 0.8612], ["H", "2i", 0.3694, 0.6769, 0.7082], ["H", "2i", 0.3659, 0.3355, 0.7923], ["S", "2i", 0.2559, 0.7748, 0.075], ["S", "2i", 0.2679, 0.2274, 0.4138], ["O", "2i", 0.0746, 0.3693, 0.36], ["O", "2i", 0.1113, 0.8752, 0.1846], ["O", "2i", 0.142, 0.6585, 0.0417], ["O", "2i", 0.1903, 0.1068, 0.5468], ["O", "2i", 0.235, 0.7271, 0.7721], ["O", "2i", 0.2931, 0.3187, 0.729], ["O", "2i", 0.3087, 0.9327, 0.9558], ["O", "2i", 0.3929, 0.087, 0.323], ["O", "2i", 0.4165, 0.3324, 0.4255], ["O", "2i", 0.4646, 0.6446, 0.1184]], "relaxed_in": "r²SCAN+U (U = 1.7 eV on Mn)", "starting_structure": "a measured one from the Crystallography Open Database", "slab": {"atoms": 76, "thickness_A": 12.1, "surface_cell": {"a": 7.31, "b": 10.69, "gamma": 72.8}}}, "ground_state": {"method": "r²SCAN+U", "program": "dft", "energy_above_hull_meV_per_atom": 0, "magnetic_order": "antiferromagnetic"}, "notes_on_the_results": {"notes": ["More than 3.5 Å below the face, neighbouring atoms move 0.5 Å against each other as the slab relaxes, so it may no longer be a piece of this crystal. So its figures are unreliable, and none is given as a value."], "on_the_method": {"known_error": "None applies, since it gives no value."}}, "run_times": {"this_property": ["The learned potential PET-OMat, first guess at the structure, which DFT may not use (38 atoms): 12 s on 4 vCPUs (Intel Xeon).", "The learned potential PET-OMat, screening and relaxations of candidate slabs, 5 runs: from 9 s (at most 96 atoms) to 16 min (at most 200 atoms, 9 faces) on 16 vCPUs, summing to 34 min.", "r²SCAN+U relaxation in a fixed cell, 7 runs (spin-polarised, cell with vacuum): from 2.0 min (76 atoms, 6 k-points, 7 steps) to 9.4 min (228 atoms, 3 k-points, 6 steps) on 16 vCPUs (Intel Xeon), summing to 32 min.", "r²SCAN+U single point, 13 runs (spin-polarised): from 19 s (38 atoms, 24 k-points) to 7.7 min (228 atoms, 6 k-points, cell with vacuum) on 16 vCPUs (Intel Xeon), summing to 24 min.", "r²SCAN+U single point with band energies, 5 runs (spin-polarised): from 12 s (38 atoms, 18 k-points, bands at 1 k-point) to 15 min (228 atoms, 6 k-points, bands at 11 k-points, cell with vacuum) on 16 vCPUs (Intel Xeon), summing to 28 min.", "HSE06 single point with band energies (38 atoms, 18 k-points, bands at 3 k-points, spin-polarised): 1.9 min on 16 vCPUs (Intel Xeon).", "HSE06 single point, 3 runs (spin-polarised, cell with vacuum): from 2.6 min (76 atoms, 4 k-points) to 7.2 min (152 atoms, 2 k-points) on 16 vCPUs (Intel Xeon), summing to 14 min.", "Together these used 36 vCPU-hours.", "These runs were for 4 cuts of its faces together."]}}